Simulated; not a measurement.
{"formula": "Ag5SiO4", "space_group": "Pnnm", "property": "surface energy and band edges", "of": {"face": "(1 0 0)", "termination": "2 Ag, with Ag2O at 0.36 Å beneath it as cut"}, "method": {"name": "r²SCAN on a slab, with HSE06 for the band edges that are marked so", "program": "dft", "known_error": "In our tests on ten faces, ionisation energies were on average 0.4 eV off in HSE06 and 0.8 in r²SCAN, and up to 1.1 and 1.7 too low (MgO), and seven faces' affinities 0.3 and 0.4 eV off on average, and up to 0.9 and 1.2; the surface energy is untested."}, "notes": ["The band edges given are the crystal's own.", "The surface stress is rough: in our test on one face of a metal, it went from 0.8 to 1.9 N/m with the mesh and the thickness.", "The cut breaks 12.7 Ag–O (2.33 to 2.43 Å) bonds per nm², besides 19.0 Ag–Ag (2.70 to 3.12 Å) contacts, for the two new faces together.", "The slab is bare and stoichiometric. A learned potential (PET-OMat) chose its cut and starting positions, from which r²SCAN relaxed it, with its middle held. A reconstruction may have been missed.", "The remaining notes are on the crystal's structure and ground state.", "r²SCAN puts Cu's and Ag's filled d levels too high, so such a compound's gap is typically 0.8 to 1.5 eV too narrow, and can close."], "caution": "Some of these results are doubtful; see the notes after them.", "structure": {"cell": {"a": 8.962, "b": 10.036, "c": 6.3}, "sites": [["Ag", "4g", 0.2068, 0.09, 0], ["Ag", "8h", 0.0658, 0.879, 0.2207], ["Ag", "8h", 0.1085, 0.3788, 0.264], ["Si", "4g", 0.2383, 0.6193, 0], ["O", "4g", 0.2638, 0.4562, 0], ["O", "4g", 0.3995, 0.6983, 0], ["O", "8h", 0.1465, 0.6581, 0.2168]], "relaxed_in": "r²SCAN", "starting_structure": "a calculated one from the Materials Project", "slab": {"atoms": 120, "thickness_A": 26.9, "surface_cell": {"a": 6.3, "b": 10.04, "gamma": 90.0}}}, "values": {"surface_energy_J_per_m2": 0.8, "ionisation_energy_eV": 5.39, "electron_affinity_eV": 4.55, "ionisation_energy_hse06_eV": 5.95, "electron_affinity_hse06_eV": 4.42, "work_function_eV": 4.7, "gap_at_face_eV": 0.0, "tensile_surface_stress_averaged_over_directions_N_per_m": -0.4, "outer_atoms_move_out_from_slab_middle_A": {"Ag": -0.41}}, "ground_state": {"method": "r²SCAN", "program": "dft", "energy_above_hull_meV_per_atom": 8, "magnetic_order": "none"}, "notes_on_the_results": {"notes": ["Relaxing moves O atoms by up to 1.4 Å, so the values are of a face that has rearranged, and may no longer end as it was cut.", "The face has states of its own at the Fermi level. Moments or a larger reconstruction could open a gap and lower the energy.", "HSE06 was run on a mesh that is coarse for a slab with no gap, so its band edges are less sure.", "The surface stress isn't converged with thickness: a thinner slab gives -1.0 N/m."]}, "run_times": {"this_property": ["The learned potential PET-OMat, first guess at the structure, which DFT may not use (40 atoms): 12 s on 4 vCPUs (AMD EPYC).", "The learned potential PET-OMat, screening and relaxations of candidate slabs, 4 runs: from 2.0 min (at most 128 atoms, 1 face) to 14 min (at most 128 atoms, 12 faces) on 16 vCPUs (AMD EPYC), summing to 26 min.", "r²SCAN relaxation in a fixed cell, 7 runs (cell with vacuum): from 43 s (80 atoms, 8 k-points, 6 steps) to 4.7 min (120 atoms, 8 k-points, 6 steps) on 16 vCPUs, summing to 15 min.", "r²SCAN single point, 12 runs: from 18 s (80 atoms, 6 k-points, cell with vacuum) to 5.1 min (120 atoms, 54 k-points, cell with vacuum) on 16 vCPUs, summing to 22 min.", "r²SCAN single point with band energies, 4 runs: from 23 s (40 atoms, 54 k-points, bands at 1 k-point) to 8.0 min (120 atoms, 20 k-points, bands at 16 k-points, cell with vacuum) on 16 vCPUs (Intel Xeon), summing to 12 min.", "HSE06 single point with band energies (40 atoms, 36 k-points, bands at 5 k-points): 2.0 min on 32 vCPUs (Intel Xeon).", "HSE06 single point with band energies (40 atoms, 36 k-points, bands at 1 k-point): 81 s on 32 vCPUs (AMD EPYC).", "HSE06 single point, 3 runs (80 atoms, cell with vacuum): from 5.3 min to 10 min (both of those: 6 k-points) on 16 vCPUs, summing to 21 min.", "Together these used 27 vCPU-hours.", "These runs were for 3 cuts of its faces together."]}}